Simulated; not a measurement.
{"formula": "NaBaZrF7", "space_group": "Pnma", "property": "electric field gradients and quadrupole couplings", "method": {"name": "r²SCAN", "program": "dft", "known_error": "In our tests on 74 crystals, 83 quadrupole couplings of various elements lay typically 10% from the measured ones, and within 25% four times in five, though small ones can be far off."}, "notes": ["The gradients are for atoms at rest. Vzz is the tensor's principal value of largest size. A coupling is the size of eQVzz/h, for the isotope's tabulated quadrupole moment Q (Stone, IAEA, INDC(NDS)-0833, 2021). A site's number counts its element's sites in the structure's order.", "The remaining notes are on the crystal's structure and ground state.", "The gap of a halide in r²SCAN is typically 25 to 35% too narrow, by our tests."], "caution": "Some of these results are doubtful; see the notes after them.", "values": {"sites": {"Na": {"Vzz_1e21_V_per_m2": -0.28, "asymmetry": 0.96, "Vzz_axis": "at 33° to its shortest bond (to F)", "isotope": "23Na", "quadrupole_coupling_size_MHz": 0.704, "highest_NQR_line_MHz": 0.402}, "Ba": {"Vzz_1e21_V_per_m2": -5.29, "asymmetry": 0.25, "isotope": "137Ba", "quadrupole_coupling_size_MHz": 30.2, "highest_NQR_line_MHz": 15.2}, "Zr": {"Vzz_1e21_V_per_m2": 6.97, "asymmetry": 0.75, "isotope": "91Zr", "quadrupole_coupling_size_MHz": 29.7, "highest_NQR_line_MHz": 8.18}, "F1": {"Vzz_1e21_V_per_m2": 5.47, "asymmetry": 0.75}, "F2": {"Vzz_1e21_V_per_m2": 4.41, "asymmetry": 0.57}, "F3": {"Vzz_1e21_V_per_m2": -3.6, "asymmetry": 0.88}, "F4": {"Vzz_1e21_V_per_m2": 3.45, "asymmetry": 0.78}}}, "structure": {"cell": {"a": 9.064, "b": 5.539, "c": 11.132}, "sites": [["Na", "4c", 0.136, 0.25, 0.0543], ["Ba", "4c", 0.0278, 0.25, 0.6728], ["Zr", "4c", 0.2517, 0.25, 0.3596], ["F", "4c", 0.0203, 0.25, 0.3293], ["F", "8d", 0.0745, 0.5176, 0.8879], ["F", "8d", 0.1703, 0.0088, 0.4839], ["F", "8d", 0.2222, 0.0033, 0.2235]], "relaxed_in": "r²SCAN", "starting_structure": "a measured one from the Crystallography Open Database"}, "ground_state": {"method": "r²SCAN", "program": "dft", "energy_above_hull_meV_per_atom": 0, "magnetic_order": "none"}, "notes_on_the_results": {"notes": ["Where the asymmetry is near 1, Vzz's sign and axis say little."]}, "run_times": {"this_property": ["r²SCAN single point with electric field gradients (40 atoms, 72 k-points): 15 s on 16 vCPUs (AMD EPYC)."]}}